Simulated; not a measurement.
{"formula": "Mn6GeSi", "space_group": "Amm2", "property": "magnetic ground state among collinear orders", "method": {"name": "r²SCAN", "program": "dft", "known_error": "On metals of V to Ni other than oxides and halides in our tests, it told rightly whether a magnet has a net moment or is an antiferromagnet in 82 of 96, made strong magnets' net moments 14% too large on average, and gave moments to 13 of 22 that have no magnetic order. Its competing phases and elements may have used any of our builds. Put on one zero, their energies agreed within 0.13 meV per atom in nine of ten, but about one magnetic run in fifty ended in another state."}, "notes": ["The moments are spins alone, and a site's is that within a sphere whose radius is about 0.4 of its atom's shortest bond.", "A label such as Mn3 counts that element's sites, in the structure's order.", "Moments that are too large can reverse the polarisation's sign, as they do in iron.", "In our tests r²SCAN made most magnetic metals' net moments too large, a few by over half. A weak moment can be several times too large, and even a large one may not be real.", "r²SCAN's large moments on Mn made several metals' volumes over 5% too large in our tests."], "caution": "Some of these results are doubtful; see the notes after them.", "structure": {"cell": {"a": 4.348, "b": 5.241, "c": 9.203}, "sites": [["Mn", "2a", 0, 0, 0], ["Mn", "2b", 0.5, 0, 0.3232], ["Mn", "4d", 0, 0.2465, 0.7512], ["Mn", "4e", 0.5, 0.25, 0.5755], ["Ge", "2a", 0, 0, 0.5001], ["Si", "2b", 0.5, 0, 0.8236]], "relaxed_in": "r²SCAN", "starting_structure": "a calculated one from the Alexandria database"}, "values": {"magnetic_order": "ferrimagnetic", "kind_of_order_is_decided_in_this_method": true, "net_moment_μB_per_formula_unit": 4.99, "magnetisation_T": 0.55, "site_moments_μB": {"Mn3": 3.0, "Mn4": 3.04, "Mn1": -3.52, "Mn2": -3.51, "Ge": -0.07, "Si": -0.07}, "spin_polarisation_at_fermi_level_percent": -22, "list_of_orders": [{"order": "the ground state's order (spins opposed in half of the Mn–Mn pairs at 2.61 Å, 4/5 at 2.63 Å and 7/12 at 2.67 Å)", "energy_meV_per_magnetic_atom": -92}, {"order": "spins opposed in all of the Mn–Mn pairs at 2.61 Å, 2/5 at 2.63 Å and 5/6 at 2.67 Å", "energy_meV_per_magnetic_atom": -78}, {"order": "spins opposed in all of the Mn–Mn pairs at 2.61 Å, 2/5 at 2.63 Å and half at 2.67 Å", "energy_meV_per_magnetic_atom": -2.3}, {"order": "spins opposed in none of the Mn–Mn pairs at 2.61 Å, 4/5 at 2.63 Å and 1/3 at 2.67 Å", "energy_meV_per_magnetic_atom": -0.7}, {"order": "parallel spins", "energy_meV_per_magnetic_atom": 0}]}, "ground_state": {"method": "r²SCAN", "program": "dft", "energy_above_hull_meV_per_atom": 62}, "notes_on_the_results": {"notes": ["By their coarse meshes of k-points, the list's energies can be several meV off.", "The polarisation is averaged over about 0.1 eV, and is negative since it favours the minority spin.", "The crystal's relaxation moved far from the starting structure.", "Another structure of this formula, one built by analogy with a form of Ni₆GeSi, in space group P4/mmm, lies 19 meV per atom below the crystal.", "Spins are parallel out to 2.58 Å, and opposed in all of the Mn1–Mn3 pairs at 2.63 Å and in all of the Mn2–Mn4 pairs at 2.63 Å.", "This is the lowest state found from 56 collinear starts. The list's distances and energies, per Mn, are from rougher runs with fewer k-points, on one structure close to the final one. With the two compared states relaxed and with the full k-points, this state lies 84 meV per Mn below parallel spins. The list leaves out further states, from +13.9 up.", "By our own fit to the orders' energies, the couplings compete. So a non-collinear order, which this search leaves out, is likely to be lower.", "The starting and relaxed structures are both distorted forms of one more symmetric crystal, but about different axes of it. The given structure, and any values by direction, are those of one domain of that distortion. A mixture of domains, or warmth, could average the distortion out."]}}